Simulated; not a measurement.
{"formula": "HfZrO4", "space_group": "I4_1md", "property": "large polarons", "method": {"name": "r²SCAN, by Fröhlich's model and Feynman's solution of it, from the band masses, the Born charges and the vibrations at Γ", "program": "dft", "known_error": "In our tests on six simple semiconductors and halides, the electrons' coupling lay within 20% of the value that follows from measurements in five (listed by Devreese, arXiv:cond-mat/0004497) and was half of it in CuCl (whose measured phonon we took from memory), and holes, edges of d or f bands and compounds of Pb, Bi or Po weren't tested."}, "notes": ["Spin–orbit coupling is left out. Where an edge is made of the levels of Hf, other than s levels, it can change that carrier's mass severalfold, and the other values change with the mass.", "Masses are in electron masses, at the polar phonons' energy from each band edge, and α is the Fröhlich coupling. The model leaves out short-range forces, which can trap a carrier whatever its α.", "Here k is in the reciprocal vectors of the cell that is given.", "The remaining notes are on the crystal's structure and ground state.", "The gap in r²SCAN is typically 20 to 30% too narrow, by our tests."], "values": {"electron_frohlich_coupling": 2.89, "electron_polaron_binding_meV": 189, "electron_polaron_mass_m_e": 1.9, "hole_frohlich_coupling": null, "hole_polaron_binding_meV": null, "hole_polaron_mass_m_e": null, "mean_longitudinal_polar_phonon_meV": 63}, "structure": {"cell": {"a": 7.178, "c": 10.43}, "sites": [["Hf", "8b", 0, 0.2498, 0], ["Zr", "8b", 0, 0.2502, 0.501], ["O", "4a", 0, 0, 0.1514], ["O", "4a", 0, 0, 0.4016], ["O", "4a", 0, 0, 0.6531], ["O", "4a", 0, 0, 0.9029], ["O", "16c", 0.2482, 0.2489, 0.8488]], "relaxed_in": "r²SCAN", "starting_structure": "a calculated one from the Alexandria database"}, "ground_state": {"method": "r²SCAN", "program": "dft", "energy_above_hull_meV_per_atom": 37, "magnetic_order": "none"}, "notes_on_the_results": {"notes": ["ε∞ is 4.90 and ε₀ is 74.2, and 1/ε∞ − 1/ε₀, as a mean over directions, is 0.188. The longitudinal polar modes that screen most lie between 24 and 91 meV. One mean stands for them only roughly.", "Electrons, at Γ: the conductivity mass is 1.0, and α uses ⟨√m⟩² = 1.0. Summed over the polar modes, α is 2.89, and with a mean phonon of 63 meV the length √(ħ/2mω) is 7.7 Å. The polaron is bound by 189 meV, and its mass is 1.9.", "Holes, at the zone-boundary point k = (0, 0, 1): the conductivity mass is 1.7, and α uses ⟨√m⟩² = 1.8, over 4 bands. Summed over the polar modes, α is 3.87, and with a mean phonon of 63 meV the length √(ħ/2mω) is 5.8 Å. The polaron is bound by 258 meV, and its mass is 4.8. With the band's anisotropy, the coupling adds to the polaron's mass, to first order, as α = 4.40 would in a round band. The bands' mixing, which is left out, would make the polaron heavier. By direction and band, the masses run from about 0.71 to 9.9 or more, so one mass stands for them only roughly. So heavy a carrier, with so short a length, may really be a small polaron, which this model doesn't describe. The conductivity mass and the polaron's mass are unsure, since they depend on how the band is interpolated and averaged between the calculated directions. The band is no ellipsoid, and by a rough estimate its warping could change the polaron's mass by over a fifth. None of these numbers for the holes counts as a value, since in some directions their band turns back short of the energy at which its mass is fitted, so that the fitted masses jump from one direction to the next, and since in r²SCAN another valley at a point near k = (0.45, 0.45, 0), or a flat stretch of the band, lies within 0.05 eV of their edge, and the model leaves that out.", "Each band within 0.12 eV of an edge is calculated out to 0.4 Å⁻¹ from it, and interpolated smoothly between the calculated directions. The conductivity mass is from the carriers' mean squared speed in those bands, by Boltzmann's weights. Their kT is set to two fifths of the phonons' energy, so that a parabolic band's current would be carried at that energy.", "For the coupling and the range of masses, a band is taken as a parabola in each direction, which understates α and the polaron's mass where it flattens further out. Where it doesn't reach the phonons' energy, the parabola is fitted where it comes nearest to that, and is rough. In the coupling, a split-off band counts by its Boltzmann factor at 300 K, or is left out if it's over 0.04 eV away and flat in some direction. A polaron's mass is the conductivity mass times the factor that Feynman's whole solution gives for the ellipsoid that best fits its band."]}, "run_times": {"this_property": ["r²SCAN DFPT Γ-point phonons, permittivity and Born charges with their ground state (24 atoms, 75 k-points, further k-points of its own for the field's response): 1.8 min on 16 vCPUs (AMD EPYC).", "r²SCAN single point with band energies, 2 runs (24 atoms, 75 k-points, bands at 49 k-points): 19 to 21 s each on 16 vCPUs (AMD EPYC).", "r²SCAN single point with band energies, 3 runs (24 atoms, 75 k-points): from 21 s (bands at 1 k-point) to 35 s (bands at 13 k-points) on 4 vCPUs (AMD EPYC), summing to 90 s.", "Together these used 45 vCPU-minutes."]}}